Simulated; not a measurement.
{"film": "amorphous sp²-bonded BN", "guest": "Na", "method": "Plane-wave PAW DFT in our DFT code, at Γ, in fixed periodic cells with one added atom of the guest. Many starts were proposed by a learned potential, and r²SCAN found every structure here, with a cutoff of 330 eV, coarse grids and a held total spin. Energies are single points at those structures, with a free spin and the program's search for lower electronic states, in r²SCAN, r²SCAN+rVV10 and PBEsol at 570 eV, and in HSE06 and DD-PBE0 at 510 eV. (The cutoffs are smooth, and the program's warnings quote their upper ends, 10% higher.) Another method may prefer another site, spin or path than r²SCAN's. DD-PBE0 is PBE0 with 1/ε∞ of exact exchange, here 0.27. A full shell with a wide gap was tested for a magnetic state only in r²SCAN. There is no spin–orbit coupling, and no thermal or zero-point term. A cell's highest filled and lowest empty Kohn–Sham levels are given where they lie at the guest, shifted for its images, which can put them outside the gap.", "cells": "The film is modelled by 5 periodic cells, with no surface, which were chosen from 12 for a low energy and a wide gap. Each was built from chosen groups, with no dangling bond, by Wooten, Winer and Weaire's bond switching on our own rough springs, at a chosen 2.1 g/cm³, so its chemistry is assumed, and a deposited film has more defects. The learned potential PET-MAD-S 1.6 then relaxed each, with or without a brief anneal, and kept whichever of 20 or more local disturbances lowered it, and r²SCAN+rVV10 relaxed it to zero stress. This record uses 3 of them.", "check_against_measurements": "We found no measured energy of solution or charge level to check these against. Ten ions' bonds in silica, two silicate glasses and As₂Se₃ were a mean of 3.7% from those in X-ray absorption, and mostly too long, which missed our mark of 3%. The measured ions have compensating charges nearby, which these lack, and six are in a glass of another composition.", "known_errors": "Cells scatter by a median 0.14 eV, and in 10 trials another seed's first search moved the stablest energy by a mean of 0.15 eV (each about 6% of a typical one), and at worst by 0.65 eV. In cells four times as large, 9 energies at charge +1 moved by a mean of 0.02 eV (about 1%), 16 at +2 by 0.10 eV (2%), and 10 at higher charges by 0.25 eV (5%), and at worst by 0.53 eV. About a tenth of charged sites have a potential that is centred away from the guest, and can be further off. VASP's r²SCAN, at the same structures, differed from 21 energies of solution by a mean of 0.04 eV (1.5%). A search twice as hard found a site over 0.1 eV lower for 16 of 81 charges, and ended that much higher for 3. Real films have rarer and deeper sites, and other defects, than a few small cells do, and their density may differ.", "film_alone": {"atoms_in_a_cell": {"B": 66, "N": 66}, "density_g_per_cm3": 2.14, "r²SCAN_permittivity_at_Γ_as_a_median_of_three_cells": {"static": 5.74, "optical": 3.69}, "gap_at_Γ_eV": {"r²SCAN": 2.53, "r²SCAN+rVV10": 2.5, "PBEsol": 1.99, "HSE06": 3.39, "DD-PBE0": 4.33}, "flaws_summed_over_these_cells": {"B with 4 bonds": 2}}, "definitions": "An energy of solution is that of moving one atom from its own crystal (bcc Na, relaxed in each semilocal method on a dense mesh), or from the vacuum, to the lowest site found in a cell. Any electrons go to or from the middle of that method's gap. A real contact sets another Fermi level, and each eV higher adds the charge × 1 eV, so a negative energy needn't mean that the metal dissolves. A charge is the whole cell's, and needn't be the guest's oxidation state. Its images are corrected by Kumagai and Oba's scheme. Charges from 0 to +1 were tried. A learned potential relaxed over 100 starts in a cell, in its voids and its bonds, and at each charge r²SCAN relaxed the lowest few and some others. In cell 2 r²SCAN also started from low sites found there for Ag. The guest replaces no atom, so a slow reaction with the film could end lower. A charge has values only if r²SCAN leaves no loose electron, hole or spin in the film in at least half of the cells, though the film's own bonds may take up or give a pair of electrons. A level under 0 or over the gap lies in a band. Two of the film's atoms count as bonded up to 0.33 Å over their covalent radii's sum, unless both are Si, Ge, B or P and they share two or more N, O or C neighbours. A bond is listed as broken or made only if their distance also changes by over 0.5 Å, and a metal's contacts with metals, Si or Ge aren't listed.", "stablest_charge_at_mid-gap": {"r²SCAN": "+1", "r²SCAN+rVV10": "+1", "PBEsol": "+1", "HSE06": "+1", "DD-PBE0": "+1"}, "its_mean_energy_of_solution_eV": {"from_its_crystal": {"r²SCAN+rVV10": -1.53, "PBEsol": -1.41}, "from_the_free_atom": {"r²SCAN+rVV10": -2.66, "PBEsol": -2.56, "HSE06": -2.63, "DD-PBE0": -2.67}}, "references'_moments_μB": {"the_free_atom": 1.0}, "methods_agree_on": {"the_sign_from_its_crystal": true, "the_sign_from_the_free_atom": true}, "by_charge": {"+1": {"mean_from_its_crystal_eV": {"r²SCAN+rVV10": -1.53, "PBEsol": -1.41}, "mean_from_the_free_atom_eV": {"r²SCAN+rVV10": -2.66, "PBEsol": -2.56, "HSE06": -2.63, "DD-PBE0": -2.67}, "r²SCAN_lowest_sites": {"cell 1": {"charge_correction_in_that_eV": 0.32, "film's_bonds_changed": "none", "neighbours_Å": "N 2.44, N 2.46, N 2.68, B 2.79, N 2.83", "guest's_Bader_charge_e": 0.89, "cell's_moment_μB": 0}, "cell 2": {"charge_correction_in_that_eV": 0.37, "film's_bonds_changed": {"broken": {"B–N": 3}, "made": {"B–N": 3}}, "neighbours_Å": "N 2.40, N 2.44, N 2.44, N 2.48, N 2.78", "guest's_Bader_charge_e": 0.88, "cell's_moment_μB": 0, "atoms_within_3.6_Å_of_the_guest_xyz": "N -0.55 0.43 -2.29; N 0.60 0.60 2.29; N 1.63 -0.53 -1.75; N -0.67 -2.05 1.23; B 0.89 0.53 -2.53; N 1.72 -1.66 1.42; B -1.31 -2.50 0.04; B 1.49 -0.62 2.40; B 0.70 -2.58 1.23; B -1.41 -1.70 2.39; B 1.58 1.68 2.31; N -0.43 -3.11 -0.94; B 3.01 -0.53 -1.23; B -0.46 0.44 3.27; B -1.49 1.49 -2.60; B 0.03 -2.65 -2.17; B -0.87 -0.57 -3.33; N -2.39 2.01 -1.58"}, "cell 3": {"charge_correction_in_that_eV": 0.19, "film's_bonds_changed": {"broken": {"B–N": 4}, "made": {"B–N": 6}}, "neighbours_Å": "N 2.29, N 2.63, N 2.64, B 2.65, B 2.75, N 2.82", "guest's_Bader_charge_e": 0.89, "cell's_moment_μB": 0}}}}, "charges_with_no_value": {"0": "In r²SCAN much of the spin lies in the film, away from the guest, in most or all of the cells."}, "doubts": ["Some of these results are doubtful; see the notes after them."], "notes_on_the_results": {"doubts": ["At charge +1 in cell 2, the film ends 2.98 eV lower in r²SCAN once the guest is taken out again, and that gain isn't counted.", "At charge +1 in cell 3, the film ends 2.13 eV lower in r²SCAN once the guest is taken out again, and that gain isn't counted."]}, "run_times": ["the guest's starting places, by geometry alone, 3 runs: 11 s each on 4 vCPUs (AMD EPYC).", "relaxations with a learned potential, and not DFT, 12 runs (133 atoms): 6 to 34 s each on one shared H100.", "relaxations at each charge, in r²SCAN at the searches' cutoff, in our DFT code, 3 runs (133 atoms): 830 to 1,381 s each on 8 vCPUs (AMD EPYC).", "single points in r²SCAN, then r²SCAN+rVV10, then PBEsol, with the search for lower states, in our DFT code, 6 runs (132 to 133 atoms): 33 to 107 s each on 8 vCPUs (AMD EPYC, Intel Xeon).", "single points in HSE06, then DD-PBE0, with the search for lower states, in our DFT code, 6 runs (132 to 133 atoms): 12 to 21 s each on one H200.", "relaxations of the film with the guest taken out, in r²SCAN at the searches' cutoff, in our DFT code, 5 runs (132 atoms): 50 to 217 s each on 4 vCPUs (AMD EPYC, Intel Xeon).", "relaxations at each charge, in r²SCAN at the searches' cutoff, in our DFT code, 3 runs (133 atoms): 3 to 93 s each on 4 vCPUs (AMD EPYC, AMD EPYC 9755).", "single points in r²SCAN, with the search for lower states, in our DFT code, 4 runs (132 atoms): 32 to 69 s each on 8 vCPUs (AMD EPYC, AMD EPYC 9755).", "the free atom in r²SCAN, in our DFT code (1 atoms): 24 s on 8 vCPUs (AMD EPYC).", "the free atom in r²SCAN+rVV10, in our DFT code (1 atoms): 30 s on 8 vCPUs (AMD EPYC).", "the free atom in PBEsol, in our DFT code (1 atoms): 10 s on 8 vCPUs (AMD EPYC).", "the free atom in HSE06, in our DFT code (1 atoms): 23 s on 8 vCPUs (AMD EPYC).", "the free atom in DD-PBE0, in our DFT code (1 atoms): 23 s on 8 vCPUs (AMD EPYC).", "the guest's own crystal, relaxed in r²SCAN, in our DFT code (1 atoms): 10 s on 8 vCPUs (AMD EPYC).", "the guest's own crystal, relaxed in r²SCAN+rVV10, in our DFT code (1 atoms): 10 s on 8 vCPUs (AMD EPYC).", "the guest's own crystal, relaxed in PBEsol, in our DFT code (1 atoms): 8 s on 8 vCPUs (AMD EPYC)."]}